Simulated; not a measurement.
{"formula": "Co3B7O13I", "space_group": "R3c", "property": "orbital make-up of the electronic states", "method": {"name": "r²SCAN+U (U = 2.3 eV on Co), with Löwdin's projections of the states", "program": "our DFT code", "known_error": "In our tests on eleven compounds of Cr to Ni, VASP's U, which acts on other orbitals than our DFT code's, gave the d states 1 to 9 points more of the valence edge, in one made the lowest empty state another band's, and moved the d states' centre up by up to 0.4 eV and the anion's p down by up to 0.6 in the five where those were compared, while another choice of orbitals often changes a share by 10 to 60% of itself."}, "notes": ["Our DFT code projects the states on free atoms' orbitals, made orthogonal by Löwdin's method, and our own script averages over energy, so counts and shares are approximate.", "A shell's centre is the mean energy of the middle 80% of its filled states, over all its element's atoms, and its marks are the means around their 10% and 90% points. Its count includes its share of the bonds, so a formally empty shell has one too.", "What a shell has below the lowest energy that is counted, as in the 2s bands of N, O and F, is left out, so its count can be short.", "Energies are from the valence-band top, and states are counted down to −12 eV. A shell may have gaps between its marks, so its centre is a mean and needn't be a level. Weight in a distant band can pull a mark far out, and the centre too.", "The U lowers the filled states of the shell that it acts on and raises the empty ones, so these figures depend on its size.", "The shares of the highest filled and the lowest empty state are means over any states that are degenerate with them. Those within 0.3 eV can differ, since a flatter band nearby can outweigh that state.", "The rest of the states lies in shells that aren't named, such as most elements' outer s, or in no orbital, as between the atoms. Most metals' empty p shells aren't projected on, so their neighbours' counts and shares take in part of that weight.", "These states are calculated without spin–orbit coupling, which would split I 5p.", "The remaining notes are on the crystal's structure and ground state.", "In our tests on oxides, the gap in r²SCAN with a U missed measured ones by 0.5 eV on average, and was about as often too wide as too narrow.", "With spin–orbit coupling a gap in r²SCAN+U is usually too narrow, so it needn't be nearer the real one than the gap without.", "r²SCAN+U can choose the wrong magnetic order, or give one to a crystal that really has none.", "With a U, an order of the d orbitals can distort a crystal far more than it really does."], "caution": "The crystal's structure or ground state is in some doubt; see the notes after the results.", "values": {"filled_shells": {"Co 3d": {"electrons_per_atom": 7.2, "centre_eV": -2.65, "lower_mark_eV": -5.0, "upper_mark_eV": -0.4}, "B 2p": {"electrons_per_atom": 1.1, "centre_eV": -6.07, "lower_mark_eV": -8.3, "upper_mark_eV": -2.8}, "O 2p": {"electrons_per_atom": 5.0, "centre_eV": -3.89, "lower_mark_eV": -8.0, "upper_mark_eV": -0.8}, "I 5p": {"electrons_per_atom": 5.5, "centre_eV": -1.41, "lower_mark_eV": -3.8, "upper_mark_eV": -0.1}}, "shares_within_0.3_eV_of_the_valence_band_top_percent": {"Co 3d": 37, "O 2p": 33, "I 5p": 27, "B 2p": 1, "the rest": 2}, "shares_within_0.3_eV_of_the_conduction_band_bottom_percent": {"Co 3d": 90, "O 2p": 3, "I 5p": 3, "the rest": 4}, "shares_of_the_highest_filled_state_percent": {"I 5p": 36, "Co 3d": 33, "O 2p": 30, "the rest": 2}, "shares_of_the_lowest_empty_state_percent": {"Co 3d": 90, "I 5p": 2, "O 2p": 2, "the rest": 5}}, "structure": {"cell": {"a": 8.583, "c": 21.198}, "sites": [["Co", "18b", 0.0236, 0.5106, 0], ["B", "6a", 0, 0, 0.1014], ["B", "18b", 0.0026, 0.501, 0.2528], ["B", "18b", 0.1015, 0.2042, 0.4754], ["O", "6a", 0, 0, 0.4932], ["O", "18b", 0.0008, 0.1601, 0.6059], ["O", "18b", 0.0225, 0.2188, 0.9163], ["O", "18b", 0.0248, 0.4378, 0.6915], ["O", "18b", 0.0728, 0.3761, 0.134], ["I", "6a", 0, 0, 0.2573]], "relaxed_in": "r²SCAN+U (U = 2.3 eV on Co)", "starting_structure": "a measured one from the Crystallography Open Database"}, "ground_state": {"method": "r²SCAN+U", "program": "our DFT code", "energy_above_hull_meV_per_atom": 0, "magnetic_order": "antiferromagnetic"}, "notes_on_the_results": {"notes": ["The remaining notes are on the crystal's structure and ground state.", "The crystal's relaxation began in space group F-43c with 48 atoms in the primitive cell, and didn't keep that symmetry.", "The electrons with a U may settle in several states, and this is the lowest that a search found in this cell.", "The ground state's band edges weren't searched for again with spin–orbit coupling, so its gap with that may be too wide."]}, "run_times": {"this_property": ["Our DFT code, r²SCAN+U single point with density of states (48 atoms, 4×4×4 k-mesh, 8×8×8 k-mesh for the density of states, spin-polarised): 18 min on 16 vCPUs (AMD EPYC)."]}}